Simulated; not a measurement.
{"formula": "OsTe2", "space_group": "Pa-3", "property": "a U for most anions' p and metals' d shells, and the gap", "method": {"name": "ACBN0, starting from the crystal as relaxed in HSE06", "program": "Octopus 16.4; Quantum ESPRESSO 7.5", "run_in": "PBEsol+U by ACBN0", "as_run": ["Octopus calculated a U, less its J, for each shell below, from its own orbitals and occupations by ACBN0, self-consistently in PBEsol, without spin or spin–orbit coupling and with no atom moved."], "by_quantity": ["band gap: PBEsol with ACBN0's U's"], "in_general": "ACBN0 gives most anions' p shells and most metals' filled or filling d shells a U, from their Hartree–Fock energy, self-consistently in PBEsol without spin–orbit coupling. Its orbitals aren't orthogonalised, which can change gaps by 1 eV. A magnet starts from its ground state's order, and its orbitals' states aren't searched. On 67 crystals, four magnetic, our tests missed measured gaps by 0.5 eV on average, and by up to 2.4. Octopus calculates the U's and the bands, and Quantum ESPRESSO checks the gap with the same U's. Our own scripts read the gaps from them."}, "notes": ["Octopus calculated a U, less its J, for each shell below, from its own orbitals and occupations by ACBN0, self-consistently in PBEsol, without spin or spin–orbit coupling and with no atom moved.", "Hubbard U: Os 5d 3.07 and Te 5p 3.07 eV. No other shell gets one. A state counts towards a U by its share on that shell, so the U is smaller, often by half, where the shell's band mixes with another.", "The band edges were sought on the k-mesh, and at the ground state's own edges and nearest valleys."], "values": {"band_gap_by_ACBN0_in_eV": 0.24, "mean_U_of_the_most_electronegative_anion's_p_shell_by_ACBN0_in_eV": 3.1}, "structure": {"cell": {"a": 6.398}, "sites": [["Os", "4a", 0, 0, 0], ["Te", "8c", 0.374, 0.374, 0.374]], "relaxed_in": "HSE06", "starting_structure": "a measured one from the Crystallography Open Database"}, "notes_on_the_results": {"notes": ["Band gap: those U's give 0.24 eV (Quantum ESPRESSO, which checks it, gives 0.24 eV). It is indirect, and the least direct one is 0.37 eV."]}, "run_times": {"this_calculation": ["Octopus, PBEsol ACBN0 self-consistent DFT+U ground state with a second run without U (12 atoms, 4×4×4 k-mesh, 38×38×38 real-space grid): 2.1 h on 32 vCPUs (Intel Xeon)."]}}